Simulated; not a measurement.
{"formula": "VAl13", "space_group": "C2/m", "property": "plasma frequency and Fermi velocity", "method": {"name": "r²SCAN", "program": "The DFT code and BoltzTraP2 26.3.1", "known_error": "In our tests on 28 metals, its plasma frequencies missed the measured ones by 13% in the median and were mostly too high, most of all in the magnets Fe and FeSn, at 1.7 and 2.6 times the measured."}, "notes": ["BoltzTraP2 interpolated the bands from 5414 irreducible k-points. The sums over the Fermi surface are at 300 K, without spin–orbit coupling. The plasma frequency is Drude's, unscreened. All electrons are taken to have one mean free path λ, which isn't calculated. Correlations that make electrons heavier are left out."], "structure": {"cell": {"a": 10.803, "b": 8.17, "c": 5.21, "beta": 103.06}, "sites": [["V", "2a", 0, 0, 0], ["Al", "2c", 0, 0, 0.5], ["Al", "4i", 0.2336, 0, 0.8967], ["Al", "4i", 0.3908, 0, 0.5851], ["Al", "8j", 0.0773, 0.2857, 0.8054], ["Al", "8j", 0.1791, 0.1775, 0.2995]], "relaxed_in": "r²SCAN", "starting_structure": "a calculated one from the Open Quantum Materials Database"}, "values": {"plasma_frequency_eV": 4.4, "rms_fermi_velocity_1e5_m_per_s": 5.65, "resistivity_times_mean_free_path_1e-16_ohm_m2": 15.8, "lowest_plasma_frequency_eV": 3.55, "highest_plasma_frequency_eV": 5.21, "resistivity_times_mean_free_path_along_best_axis_1e-16_ohm_m2": 11.8, "resistivity_times_mean_free_path_along_worst_axis_1e-16_ohm_m2": 22.3}, "ground_state": {"method": "r²SCAN", "program": "dft", "energy_above_hull_meV_per_atom": 68, "magnetic_order": "none"}, "notes_on_the_results": {"notes": ["The plasma frequency is 5.21 eV along c, 4.28 along b and 3.55 normal to the bc plane, with a root mean square of 4.40. On their own k-mesh, these sums have 0.37 states per eV and atom at the Fermi level.", "The resistivity times λ is 11.8 × 10⁻¹⁶ Ω m² along c, 16.5 along b and 22.3 normal to the bc plane, with a harmonic mean of 15.8."]}, "run_times": {"this_property": ["r²SCAN single point with band energies, 11 runs (14 atoms, 216 k-points): from 10 s (bands at 281 k-points) to 40 s (bands at 1,963 k-points) on 16 vCPUs (AMD EPYC), summing to 3.5 min.", "BoltzTraP2, band interpolation and Boltzmann transport, 4 runs (14 atoms, 7 bands): from 3 s (97 irreducible k-points) to 19 s (1,963 irreducible k-points) on 4 vCPUs, summing to 36 s.", "BoltzTraP2, band interpolation and Boltzmann transport (14 atoms, 7 bands, 5,414 irreducible k-points): 66 s on 32 vCPUs (AMD EPYC).", "Together these used 94 vCPU-minutes."]}}